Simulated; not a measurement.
{"formula": "Sc3Ni8Pd", "space_group": "R3m", "property": "Bader charges", "method": {"name": "r²SCAN, with Bader's analysis of the density", "program": "our DFT code", "known_error": "In our tests on over 100 crystals, our DFT code's and VASP's mean charges of an element differed by 0.01 e in the median, and by about 0.3 e at most, in perchlorates, where our DFT code's match a calculation with all the electrons."}, "notes": ["Sites are numbered by element in the order of the structure's list, and are given only where an element's atoms differ by 0.05 e or more.", "A Bader charge is not an oxidation state: in a salt it's usually smaller, and in an alloy it also counts how the atoms share the space.", "Our own script averages the atoms' charges, and gives any maximum of the density on a bond between two like atoms of a non-metal or metalloid to those atoms.", "Electrons between the atoms, as in an electride, count as an atom's unless the density has a maximum there."], "caution": "The crystal's structure or ground state is in some doubt; see the notes after the results.", "structure": {"cell": {"a": 4.794, "c": 23.559}, "sites": [["Sc", "3a", 0, 0, 0], ["Sc", "3a", 0, 0, 0.131], ["Sc", "3a", 0, 0, 0.5167], ["Ni", "3a", 0, 0, 0.3198], ["Ni", "3a", 0, 0, 0.8195], ["Ni", "9b", 0.1667, 0.8333, 0.4033], ["Ni", "9b", 0.1684, 0.8316, 0.9023], ["Pd", "3a", 0, 0, 0.6358]], "relaxed_in": "r²SCAN", "starting_structure": "a calculated one from the Alexandria database"}, "values": {"mean_charges_e": {"Sc": 1.56, "Ni": -0.51, "Pd": -0.62}, "charges_of_unlike_sites_e": {"Sc1": 1.6, "Sc2": 1.54, "Sc3": 1.54, "Ni1": -0.32, "Ni2": -0.65, "Ni3": -0.54, "Ni4": -0.49}, "mean_basin_volumes_Å3": {"Sc": 10.3, "Ni": 13.5, "Pd": 17.8}}, "ground_state": {"method": "r²SCAN", "program": "our DFT code", "energy_above_hull_meV_per_atom": 1, "magnetic_order": "ferromagnetic", "kind_of_order_is_decided_in_this_method": false}, "notes_on_the_results": {"notes": ["The remaining notes are on the crystal's structure and ground state.", "The magnetic order is undecided, since the lowest states are too close to rank with confidence. DFT often gives a metal weak moments that the real one lacks, so this one's may not be real."]}, "run_times": {"this_property": ["Our DFT code, r²SCAN single point with Bader charges (12 atoms, 784 k-points, spin-polarised): 66 s on 16 vCPUs (AMD EPYC)."]}}